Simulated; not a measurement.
{"formula": "HfMnSi", "space_group": "P-62m", "property": "magnetic moments under pressure", "method": {"name": "r²SCAN, from cells of slightly less and more volume with the shape and atoms relaxed, at 0 K", "program": "dft", "known_error": "In our tests of r²SCAN on three strongly magnetic metals, the net moment's fall with pressure was within 12% of the measured one in two of them, but three times too small in YFe₂, and in 29 crystals whose d ln m/d ln V was 1 or more, another meta-GGA found no magnetic order in half, and typically differed by a factor of two in the rest."}, "notes": ["r²SCAN can give V, Cr or Mn moments that are too large, or that the real metal lacks, and may then make it far too soft. In one test, on ten metals in which a third or more of the atoms were of those elements and had at least 1 μB, three bulk moduli were 24 to 43% below the measured ones, and the rest within 18%.", "The values leave out spin–orbit coupling.", "The remaining notes are on the crystal's structure and ground state.", "r²SCAN can give a metal moments that are too large, or that the real one lacks, and can choose the wrong order.", "r²SCAN's large moments on Mn made several metals' volumes over 5% too large in our tests."], "caution": "The crystal's structure or ground state is in some doubt; see the notes after the results.", "values": {"log_moment_slope_with_log_volume": 1.12, "hydrostatic_bulk_modulus_GPa": 140}, "structure": {"cell": {"a": 6.609, "c": 3.738}, "sites": [["Hf", "3f", 0.414, 0, 0], ["Mn", "3g", 0.7566, 0, 0.5], ["Si", "1a", 0, 0, 0], ["Si", "2d", "1/3", "2/3", 0.5]], "relaxed_in": "r²SCAN", "starting_structure": "a calculated one from the Open Quantum Materials Database"}, "ground_state": {"method": "r²SCAN", "program": "dft", "energy_above_hull_meV_per_atom": 5, "magnetic_order": "ferromagnetic"}, "notes_on_the_results": {"notes": ["With 2% less and more volume (steps of 0.02 in ln V), and the shape and atoms relaxed, in the same magnetic order, the pressure changes by +2.92 and −2.67 GPa, which is a bulk modulus of 140 GPa. Each 1% of volume changes a by 0.35% and c by 0.29%.", "The integral of the spin density's size, which is 1.32 μB per atom, changes by −2.26% when squeezed and by +2.24% when stretched, so d ln m/d ln V is 1.12. The net moment changes by −0.023 and +0.024 μB per formula unit.", "The remaining notes are on the crystal's structure and ground state.", "The crystal lies 5 meV per atom above another structure of this formula, one from the Materials Project in space group Pnma."]}, "run_times": {"this_property": ["r²SCAN relaxation in a fixed cell, 5 runs (9 atoms, 832 k-points, spin-polarised): from 17 s (1 step) to 62 s (4 steps) on 16 vCPUs (Intel Xeon), summing to 3.4 min."]}}